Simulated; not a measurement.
{"formula": "FeNbO4", "space_group": "C2/m", "property": "magnetic ordering temperature, exchange couplings and magnons", "method": {"name": "r²SCAN linear response, with a classical Monte Carlo", "program": "The DFT code and UppASD 6.0.2"}, "notes": ["The spins are turned slightly, with all the electrons free to relax, and the energy is mapped on E = −Σ J e·e over pairs of unit vectors, so a positive J favours parallel spins.", "The response leaves out the U with which the crystal was relaxed.", "The Curie–Weiss temperature is much rougher than an ordering temperature, and can have the wrong sign where couplings compete.", "A coupling's neighbours are the number of such pairs that an atom of its first site has, on average.", "With the same couplings, quantum spins S would have mean-field and Curie–Weiss temperatures (S + 1)/S times as large as these classical ones.", "An element's sites are numbered as they come in the structure.", "The remaining notes are on the crystal's structure and ground state.", "In our tests on oxides, the gap in r²SCAN with a U missed measured ones by 0.5 eV on average, and was about as often too wide as too narrow.", "r²SCAN+U can choose the wrong magnetic order, or give one to a crystal that really has none."], "caution": "Some of these results are doubtful; see the notes after them.", "values": {"neel_temperature_K": null, "mean_field_temperature_K": 433, "curie_weiss_temperature_K": -489, "model_keeps_the_order": true, "magnon_bandwidth_meV": 47, "fastest_magnon_speed_km_per_s": 27, "mean_spins_with_what_they_induce_μB": {"Fe": 4.86}, "chief_couplings": [{"pair": "Fe–Fe", "distance_Å": 3.13, "neighbours": 1, "spins": "opposed", "J_meV": -3.0}, {"pair": "Fe–Fe", "distance_Å": 3.13, "neighbours": 1, "spins": "parallel", "J_meV": -1.4}, {"pair": "Fe–Fe", "distance_Å": 3.84, "neighbours": 2, "spins": "opposed", "J_meV": -55.2}, {"pair": "Fe–Fe", "distance_Å": 5.44, "neighbours": 1, "spins": "opposed", "J_meV": -2.8}, {"pair": "Fe–Fe", "distance_Å": 6.56, "neighbours": 4, "spins": "half opposed", "J_meV": -0.48}]}, "measured": ["Measured on FeNbO4 (monoclinic, P2/c): Curie-Weiss temperature -122 K (fit above 60 K, minor α-Fe2O3 impurity, Curie-Weiss fit)."], "structure": {"cell": {"a": 12.549, "b": 3.838, "c": 6.694, "beta": 107.54}, "sites": [["Fe", "4i", 0.1985, 0, 0.3103], ["Nb", "4i", 0.1032, 0, 0.7279], ["O", "4i", 0.054, 0, 0.3657], ["O", "4i", 0.137, 0, 0.0091], ["O", "4i", 0.2568, 0, 0.6472], ["O", "4i", 0.3651, 0, 0.2988]], "relaxed_in": "r²SCAN+U (U = 2.5 eV on Fe)", "starting_structure": "a calculated one from the Materials Project"}, "ground_state": {"method": "r²SCAN+U", "program": "dft", "energy_above_hull_meV_per_atom": 0, "magnetic_order": "antiferromagnetic"}, "notes_on_the_results": {"notes": ["In this calculation it is an insulator. The moments on O1 (0.11 μB) and O2 (0.12 μB) count as induced, and not as spins. Induced moments are by Hirshfeld's partitioning.", "All of one atom's couplings add up to: Fe +114 meV. In such a sum each counts as positive where it favours this order. The model fades them out between 7 and 14 Å, and each sum is of the faded ones, though the chief couplings are given whole. In the model, parallel spins lie 119 meV per spin above this order, with the structure held.", "This order isn't quite stable in the model, but cooling it in UppASD finds nothing that is lower by a thousandth of its energy.", "In a classical Monte Carlo (UppASD) it orders at 59 K, against 433 K in mean field. Its couplings of over a twentieth of the strongest join the spins only into chains. The Monte Carlo's figure then rests on what little holds the order together, and on the shape of the sample that was simulated, so it isn't given as a value. Whether and where the real crystal orders would also depend on quantum fluctuations and on the anisotropy, which is left out.", "The magnons are from linear spin-wave theory without anisotropy. The long waves' speed in the slowest direction couldn't be settled.", "The response is on a k-mesh of 75 points, with a smearing of 0.05 eV.", "For Cr, Mn, Fe and Ni, r²SCAN's couplings are usually too strong (judging by Alaei et al., arXiv:2504.15764). Classical spins order too low, which partly hides that in the temperature."]}, "run_times": {"this_property": ["r²SCAN single point (24 atoms, 48 k-points, spin-polarised, light settings): 57 s on 4 vCPUs (AMD EPYC 7R43).", "r²SCAN single point with exchange couplings (24 atoms, 75 k-points, spin-polarised): 6.8 min on 16 vCPUs (Intel Xeon).", "UppASD, classical Heisenberg Monte Carlo temperature scan with the model's ground state and spin waves (4 spins and 298 couplings per cell, supercells of some thousands of spins): 2.2 min on 2 vCPUs (AMD EPYC).", "Together these used 1.9 vCPU-hours."]}}